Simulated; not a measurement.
{"formula": "La2AgScSe5", "space_group": "Cmc2_1", "property": "refractive index and optical absorption", "method": {"name": "r²SCAN+rVV10 by independent particles, moved to HSE06's gap, without excitons, local fields, phonons or spin–orbit coupling", "program": "dft", "known_error": "In our tests on 54 crystals with direct gaps over 1.2 eV, it missed the refractive index measured below the gap by 3% on average, while Abbe numbers were about a quarter too high, and absorption near the edge was often only half the measured."}, "notes": ["r²SCAN+rVV10 misplaces the f levels of La, so the transitions from or to them are unreliable.", "The onsets share the error of HSE06's gap. In our tests on 80 compounds of Cu or Ag, HSE06 missed the measured gap by 0.35 eV on average, and was usually too narrow.", "Coordinates of k are in the reciprocal axes of the conventional cell.", "The remaining notes are on the crystal's structure and ground state.", "r²SCAN+rVV10 puts Cu's and Ag's filled d levels too high, so such a compound's gap is typically 0.6 to 1.1 eV too narrow, and can close."], "caution": "Some of these results are doubtful; see the notes after them.", "values": {"refractive_index_at_long_wavelengths": 3.01, "electronic_permittivity": 9.07, "refractive_index_at_589_nm": 3.31, "refractive_index_at_589_nm_by_polarisation": {"along a": 3.23, "along b": 3.43, "along c": 3.28}, "birefringence_at_long_wavelengths": 0.058, "birefringence_at_589_nm": 0.205, "abbe_number": null, "onset_of_direct_absorption_at_1_per_μm_eV": 1.26, "onset_above_band_gap_eV": 0.51, "onset_of_direct_absorption_at_10_per_μm_eV": 2.49, "direct_absorption_at_589_nm_per_μm": 6.1, "efficiency_of_an_ideal_solar_cell_0.5_μm_thick_by_direct_absorption_percent": 18.4}, "structure": {"cell": {"a": 4.132, "b": 17.366, "c": 12.358}, "sites": [["Ag", "4a", 0, 0.0572, 0], ["La", "4a", 0, 0.3728, 0.1464], ["La", "4a", 0, 0.3888, 0.7671], ["Sc", "4a", 0, 0.3049, 0.4427], ["Se", "4a", 0, 0.0038, 0.6854], ["Se", "4a", 0, 0.1461, 0.4524], ["Se", "4a", 0, 0.1967, 0.0985], ["Se", "4a", 0, 0.2134, 0.7948], ["Se", "4a", 0, 0.4491, 0.3822]], "relaxed_in": "r²SCAN+rVV10", "starting_structure": "a calculated one from the Alexandria database"}, "ground_state": {"method": "r²SCAN+rVV10", "program": "dft", "energy_above_hull_meV_per_atom": 44, "magnetic_order": "none"}, "notes_on_the_results": {"notes": ["Every transition is moved up by 0.42 eV, which makes the least direct gap 0.91 eV, as in HSE06. The band gap in HSE06 is 0.75 eV, and without phonons nothing is absorbed between the two.", "The transition across r²SCAN+rVV10's least direct gap, at a point near k = (0, 0.47, 0), is weak: its Kane energy 2|p|²/m is 0.07 eV, as a mean over polarisations (0.22 along a, 0.00 along b and 0.00 along c). The first transition at that point whose mean Kane energy is 1 eV or more lies 2.06 eV higher.", "Direct absorption that is under 1 per μm, but can still matter in a thick piece, begins at the least direct gap of 0.91 eV.", "Some polarisation reaches 1 per μm at 0.92 eV, and at 1.53 eV all of them do, a spread of 0.62 eV. By axis, it is first reached at 0.92 eV along a, 1.53 eV along b and 1.20 eV along c. In between, the strongest absorption falls back to 0.93 per μm, at 1.18 eV.", "Up to 8 eV, the mean ε₂, smoothed by 0.1 eV, has a peak of 9.9 at 5.7 eV.", "Light of 589 nm lies above the direct gap, so the index there is the real part of a complex one, which we haven't tested and which can change fast with the wavelength. The mean index rises by 0.3754 from 656 to 486 nm, for an Abbe number of 6.2, which doesn't count, since the crystal absorbs at or near those wavelengths.", "Sunlight (AM1.5G) offers 57.4 mA/cm² above the band gap of 0.75 eV, of which a film 500 nm thick on a mirror, with no reflection at its front, absorbs 42.7 by direct transitions. With only the radiative loss of a perfect absorber with that gap, a film's efficiency would be 18.4%."]}, "run_times": {"this_property": ["HSE06 single point with band energies (18 atoms, 60 k-points, bands at 3 k-points): 63 s on 32 vCPUs (AMD EPYC).", "HSE06 single point (18 atoms, 60 k-points): 55 s on 32 vCPUs (AMD EPYC).", "r²SCAN+rVV10 single point with independent-particle optics (18 atoms, 80 k-points, 271 bands, k·p interpolation between the k-points): 98 s on 16 vCPUs (AMD EPYC).", "r²SCAN+rVV10 single point with independent-particle optics (18 atoms, 80 k-points, 1 k-point for the optics, 81 empty bands): 48 s on 16 vCPUs (AMD EPYC).", "Together these used 1.7 vCPU-hours."]}}